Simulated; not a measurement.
{"formula": "GeSi", "crystal": "ordered SiGe", "space_group": "F-43m", "property": "how much a point defect lowers the lattice thermal conductivity", "of": {"defect": "Ni between the atoms", "charge": 0, "unpaired_electrons": 0, "masses_amu": {"Ni": 58.7}, "1e20_per_cm3_as_percent_of_the_atoms": 0.21}, "series": ["Defects between the atoms in ordered SiGe, at a charge of 0, as scatterers of heat", "Ni between the atoms in ordered SiGe, at each charge, as a scatterer of heat", "Ni between the atoms in different crystals, at a charge of 0, as a scatterer of heat"], "method": {"programs": "VASP 6.6.1 for the forces, phono3py 4.13 for three-phonon scattering and the Boltzmann equation, FourPhonon 1.3 for four-phonon scattering, and our own scripts for the sum over the three lowest branches, isotope scattering (by Tamura's formula), relaxations, force constants and T-matrix", "steps": ["The defect's spin and starting structure were taken from a separate search of ours in VASP, among several structures. By that search's energies in r²SCAN, set against HSE06's band edges, this is its stable charge for Fermi levels from 0 to 1.09 eV above the valence-band top, in a gap of 1.09 eV.", "It was relaxed in r²SCAN in supercells of 64 and 216 sites, and from r²SCAN's structure in HSE06 and in PBEsol in 64, each at that method's own lattice constants. Since one k-point can distort a defect in the small supercell, r²SCAN relaxed it there with 4 symmetric ones, and the force that one alone then leaves was taken out of the other two methods' relaxations. Its distances and stretching constants are given for the large supercell in r²SCAN, and for the small one in the other two.", "In each of those, force constants were calculated for the guest and its first neighbours, and for any far-moved or spin-bearing atoms and their neighbours, by moves of ±0.02 Å, with symmetry used for equivalent atoms. In r²SCAN's small supercell that was done for the nearest 15 atoms, out to about the second neighbours, and every method takes the outer ones' part from there. HSE06 and PBEsol take the change from the small supercell to the large one from r²SCAN. Further out, to about 11 Å, the change in the force constants comes from the defect's strain and the pure crystal's third-order constants.", "Each phonon's rate of scattering is the T-matrix's, which holds to all orders for one defect in an endless crystal (after Mingo and others, 2010). It's averaged over the defect's orientations, multiplied by the concentration, and added to the phonon's other rates. A rate that is given for a frequency is a weighted mean over the phonons within about 12% of it, each scaled to it as the fourth power (or within about 20% and as the square, for the pure crystal's). So near a sharp resonance it can be far from the rate at that very frequency. Mass and bonds interfere, so their separate parts don't add up to the whole. A resonance here is a frequency at which one scattering channel's phase shift rises through an odd multiple of π/2, where that channel scatters as strongly as it can. It may be sharp or very broad, and is counted only if the shift goes on by at least 0.1π before it falls back. The shifts are found with the crystal's spectrum smoothed over about 0.2% of its highest frequency, so a resonance that needs a sharper feature of that spectrum, such as a flat band's edge, isn't counted. In 200 tests on coarser grids of frequencies and wavevectors, 96% gave the same result within 3%. In the others the lowest resonance moved by up to 60%, or was found on only one grid.", "The pure crystal was relaxed in each method, at 0 K and with no thermal expansion. HSE06's was relaxed in r²SCAN with the hybrid's change in the forces and stress added, as found in a supercell of 64 atoms.", "Its harmonic force constants come from moving each atom by ±0.02 Å, in r²SCAN in a supercell of 216 atoms. HSE06's and PBEsol's are those, plus the method's own difference from r²SCAN in 64 atoms. Each supercell has one k-point, away from Γ, and a cutoff of 420 eV. The host's Ge has its d shell in the PAW core. The dipoles' long-range part has VASP's Born charges in PBEsol, and the electronic permittivity in r²SCAN from our DFT code.", "Its third- and fourth-order constants were fitted to the forces in small, randomly shaken supercells, in r²SCAN and in PBEsol. HSE06 has no fit of its own. It takes r²SCAN's, with the third order multiplied by 1.01, the ratio of the two methods' cubic forces in one shaken supercell.", "The conductivity is the lattice's alone, with three-phonon, four-phonon and natural isotope scattering, and is a mean over directions unless one is named. Relaxation times were summed over a mesh of 29,791 wavevectors, except in the three lowest branches, which our own script summed over 6,000 distinct ones that crowd towards Γ. There the three- and four-phonon rates are interpolated, with the three-phonon ones near Γ calculated on meshes two and four times as fine. For longer waves than were calculated, both are taken to fall as the square of the frequency. What the full solution of the Boltzmann equation adds to the relaxation times' result was taken from a mesh of 9,261 wavevectors, and the tunnelling between branches was added."], "known_error": "This method missed our pass mark against measurements at 300 K. For 11 impurities that give few free carriers, r²SCAN's added thermal resistivity is typically off by a factor of 1.6, either way, where the mark was 1.5. The worst three are off by 2.5 to 3, and the conductivity itself typically by 22%. Of 21 pairs of their samples that differ clearly, 15 are in the right order. A twelfth impurity gave no result. No interstitial is in that check. The change in the force constants is cut off beyond the nearest atoms, in every method alike. Against r²SCAN's own forces for a frozen sound wave, on ten dopants, that put the bonds' part of the scattering off by about 10% in the middle of the acoustic band, and by a typical factor of 1.5 (2.7 at worst) at the lowest frequencies tested, either way. Against published calculations of 12 defects, r²SCAN's added resistivity is within 40% for nine. For three shallow dopants it's about two to four times smaller than theirs, which we haven't explained."}, "results": {"r²SCAN": {"mean_conductivity_at_300_K_W_per_m_K": {"pure": 128, "1e17 per cm³": 127, "1e18 per cm³": 123, "1e19 per cm³": 104, "1e20 per cm³": 56.4, "1e21 per cm³": 23.8}, "defects_per_cm3_that_lower_it_by": {"a tenth": 3.8e+18, "half": 7e+19}, "with_1e20_defects_per_cm3": {"fall_at_300_K_percent": 56, "added_thermal_resistivity_at_300_K_m_K_per_kW": 9.9, "conductivity_at_300_K_with_part_of_the_scattering_W_per_m_K": {"the change of the bonds alone, as if the guest had no mass": 85.7}, "other_conductivities_W_per_m_K": {"at 200 K": {"pure": 194, "with_defects": 80.6}, "at 400 K": {"pure": 95.0, "with_defects": 45.4}, "at 600 K": {"pure": 61.1, "with_defects": 33.6}, "with boundaries that limit free paths to 20 nm, at 300 K": {"pure": 10.5, "with_defects": 8.12}, "with boundaries that limit free paths to 100 nm, at 300 K": {"pure": 29.5, "with_defects": 17.1}, "with boundaries that limit free paths to 1000 nm, at 300 K": {"pure": 73.1, "with_defects": 31.4}}, "below_which_half_of_the_heat_is_carried_by_relaxation_times_at_300_K": {"frequency_THz": {"pure": 2.1}, "free_path_nm": {"pure": 780}}, "mean_scattering_rates_of_phonons_at_300_K_per_ns": {"0.5 THz": {"by_the_defects": 0.0095, "by_their_bonds_alone": 0.0027, "in_the_pure_crystal": 0.74}, "1 THz": {"by_the_defects": 0.2, "by_their_bonds_alone": 0.048, "in_the_pure_crystal": 1.9}, "1.5 THz": {"by_the_defects": 3.6, "by_their_bonds_alone": 0.31, "in_the_pure_crystal": 2.6}, "2 THz": {"by_the_defects": 8.5, "by_their_bonds_alone": 1.8, "in_the_pure_crystal": 4.0}, "3 THz": {"by_the_defects": 51, "by_their_bonds_alone": 37, "in_the_pure_crystal": 22}, "4 THz": {"by_the_defects": 70, "by_their_bonds_alone": 51, "in_the_pure_crystal": 33}}}, "lowest_resonance": {"frequency_THz": 1.7}, "the_guest's_neighbours": [{"to": "3 Si", "distance_Å": 2.3, "stretching_constant_eV_per_Å2": 3.7}, {"to": "3 Ge", "distance_Å": 2.43, "stretching_constant_eV_per_Å2": 3.2}], "principal_stiffnesses_against_moving_that_atom_alone_eV_per_Å2": {"Ni": [1.2, 6.9, 6.9]}}, "HSE06": {"mean_conductivity_at_300_K_W_per_m_K": {"pure": 133, "1e17 per cm³": 133, "1e18 per cm³": 130, "1e19 per cm³": 111, "1e20 per cm³": 60.4, "1e21 per cm³": 25.3}, "defects_per_cm3_that_lower_it_by": {"a tenth": 4.9e+18, "half": 7.6e+19}, "with_1e20_defects_per_cm3": {"fall_at_300_K_percent": 55, "added_thermal_resistivity_at_300_K_m_K_per_kW": 9.1, "conductivity_at_300_K_with_part_of_the_scattering_W_per_m_K": {"the change of the bonds alone, as if the guest had no mass": 90.2}, "other_conductivities_W_per_m_K": {"at 200 K": {"pure": 203, "with_defects": 85.9}, "at 400 K": {"pure": 99.5, "with_defects": 48.7}, "at 600 K": {"pure": 64.4, "with_defects": 36.3}, "with boundaries that limit free paths to 20 nm, at 300 K": {"pure": 10.7, "with_defects": 8.35}, "with boundaries that limit free paths to 100 nm, at 300 K": {"pure": 30.5, "with_defects": 17.7}, "with boundaries that limit free paths to 1000 nm, at 300 K": {"pure": 75.5, "with_defects": 33.1}}, "below_which_half_of_the_heat_is_carried_by_relaxation_times_at_300_K": {"frequency_THz": {"pure": 2.2}, "free_path_nm": {"pure": 810}}, "mean_scattering_rates_of_phonons_at_300_K_per_ns": {"0.5 THz": {"by_the_defects": 0.0091, "by_their_bonds_alone": 0.0024, "in_the_pure_crystal": 0.68}, "1 THz": {"by_the_defects": 0.2, "by_their_bonds_alone": 0.043, "in_the_pure_crystal": 1.9}, "1.5 THz": {"by_the_defects": 28, "by_their_bonds_alone": 0.27, "in_the_pure_crystal": 2.6}, "2 THz": {"by_the_defects": 6.1, "by_their_bonds_alone": 1.6, "in_the_pure_crystal": 3.8}, "3 THz": {"by_the_defects": 50, "by_their_bonds_alone": 36, "in_the_pure_crystal": 22}, "4 THz": {"by_the_defects": 68, "by_their_bonds_alone": 48, "in_the_pure_crystal": 30}}}, "lowest_resonance": {"frequency_THz": 1.6}, "the_guest's_neighbours": [{"to": "3 Si", "distance_Å": 2.3, "stretching_constant_eV_per_Å2": 3.4}, {"to": "3 Ge", "distance_Å": 2.43, "stretching_constant_eV_per_Å2": 3.4}], "principal_stiffnesses_against_moving_that_atom_alone_eV_per_Å2": {"Ni": [1.1, 6.6, 6.6]}}, "PBEsol": {"mean_conductivity_at_300_K_W_per_m_K": {"pure": 107, "1e17 per cm³": 107, "1e18 per cm³": 103, "1e19 per cm³": 86.4, "1e20 per cm³": 48.5, "1e21 per cm³": 21.6}, "defects_per_cm3_that_lower_it_by": {"a tenth": 3.6e+18, "half": 7.3e+19}, "with_1e20_defects_per_cm3": {"fall_at_300_K_percent": 55, "added_thermal_resistivity_at_300_K_m_K_per_kW": 11, "conductivity_at_300_K_with_part_of_the_scattering_W_per_m_K": {"the change of the bonds alone, as if the guest had no mass": 68.4}, "other_conductivities_W_per_m_K": {"at 200 K": {"pure": 168, "with_defects": 70.3}, "at 400 K": {"pure": 77.5, "with_defects": 38.4}, "at 600 K": {"pure": 48.1, "with_defects": 27.7}, "with boundaries that limit free paths to 20 nm, at 300 K": {"pure": 9.7, "with_defects": 7.42}, "with boundaries that limit free paths to 100 nm, at 300 K": {"pure": 26.1, "with_defects": 15.0}, "with boundaries that limit free paths to 1000 nm, at 300 K": {"pure": 61.0, "with_defects": 26.4}}, "below_which_half_of_the_heat_is_carried_by_relaxation_times_at_300_K": {"frequency_THz": {"pure": 1.9}, "free_path_nm": {"pure": 840}}, "mean_scattering_rates_of_phonons_at_300_K_per_ns": {"0.5 THz": {"by_the_defects": 0.014, "by_their_bonds_alone": 0.0049, "in_the_pure_crystal": 0.9}, "1 THz": {"by_the_defects": 0.3, "by_their_bonds_alone": 0.09, "in_the_pure_crystal": 2.1}, "1.5 THz": {"by_the_defects": 22, "by_their_bonds_alone": 0.68, "in_the_pure_crystal": 2.7}, "2 THz": {"by_the_defects": 22, "by_their_bonds_alone": 8.9, "in_the_pure_crystal": 7.5}, "3 THz": {"by_the_defects": 62, "by_their_bonds_alone": 56, "in_the_pure_crystal": 34}, "4 THz": {"by_the_defects": 70, "by_their_bonds_alone": 54, "in_the_pure_crystal": 35}}}, "lowest_resonance": {"frequency_THz": 1.6}, "the_guest's_neighbours": [{"to": "3 Si", "distance_Å": 2.31, "stretching_constant_eV_per_Å2": 3.8}, {"to": "3 Ge", "distance_Å": 2.46, "stretching_constant_eV_per_Å2": 3.1}, {"to": "1 Si", "distance_Å": 3.17, "stretching_constant_eV_per_Å2": -0.2}], "principal_stiffnesses_against_moving_that_atom_alone_eV_per_Å2": {"Ni": [1.2, 6.8, 6.8]}}}, "agreement": "At 300 K, 1e20 of these defects per cm³ lower the mean conductivity by 56% in r²SCAN, 55% in HSE06 and 55% in PBEsol. So the methods roughly agree on the added resistivity, whose largest value is 1.25 times the smallest. The lowest resonance is at 1.7 THz in r²SCAN, 1.6 THz in HSE06 and 1.6 THz in PBEsol.", "structure": {"host": {"cell_in_Å": {"r²SCAN": {"a": 5.553}, "HSE06": {"a": 5.546}, "PBEsol": {"a": 5.56}}, "sites_in_r²SCAN": [["Ge", "4a", 0.0, 0.0, 0.0], ["Si", "4c", 0.25, 0.25, 0.25]], "starting_structure": "a calculated one from the Materials Project"}, "the_guest's_place_in_r²SCAN_as_fractions_of_the_cell": [0.594, 0.907, 0.906], "nearby_atoms_in_r²SCAN_in_Å_from_the_guest_with_x_along_a_and_y_in_the_plane_of_a_and_b": [["Ni", 0.0, 0.0, 0.0], ["Si", 0.87, -0.88, 1.94], ["Si", -1.94, -0.88, -0.87], ["Si", 0.87, 1.94, -0.87], ["Ge", 2.32, 0.52, 0.52], ["Ge", -0.52, 0.52, -2.32], ["Ge", -0.52, -2.32, 0.52], ["Si", -1.9, 1.9, 1.9], ["Ge", -3.32, 0.52, 0.52], ["Ge", -0.52, 3.32, 0.52], ["Ge", -0.52, 0.52, 3.32], ["Si", 0.88, -3.67, -0.88], ["Si", 3.67, -0.88, -0.88], ["Si", 0.88, -0.88, -3.67], ["Ge", 2.25, -2.26, -2.25]]}, "notes": {"on all the methods": ["These values are for this defect alone, spread at random, with no clusters or precipitates. The higher concentrations may be far more than the crystal can dissolve.", "Spin–orbit coupling is left out.", "In r²SCAN, the added resistivity at 1e20 per cm³ changes by 1.2% without the finest mesh of wavevectors, by relaxation times, and by 0.29% if the second neighbours' own force constants come from the strain alone.", "The real material's atoms are disordered, which scatters phonons strongly. This ordered model conducts much better, so a defect lowers its conductivity by a larger share.", "The pure crystal's own force constants and scattering rates were calculated once beforehand, in 105 core-hours, which the runs below leave out."], "on r²SCAN": ["The guest is held so loosely that it would move by 0.18 Å (root mean square) along its softest direction at 300 K, against 0.08 Å in the pure crystal. Harmonic force constants describe that poorly, so these values are rough."], "on HSE06": ["The guest is held so loosely that it would move by 0.20 Å (root mean square) along its softest direction at 300 K, against 0.08 Å in the pure crystal. Harmonic force constants describe that poorly, so these values are rough."], "on PBEsol": ["The guest is held so loosely that it would move by 0.19 Å (root mean square) along its softest direction at 300 K, against 0.08 Å in the pure crystal. Harmonic force constants describe that poorly, so these values are rough."]}, "run_times": ["r²SCAN relaxation in VASP, 2 runs (65 to 217 atoms): 744 to 1,707 s each on 32 vCPUs (AMD EPYC).", "r²SCAN relaxation in VASP (65 atoms): 241 s on 16 vCPUs (Intel Xeon).", "r²SCAN force constants in VASP (65 atoms): 1,412 s on 16 vCPUs (AMD EPYC).", "the change in the force constants, and the supercell's stability, 4 runs: 1 to 2 s each on 4 vCPUs (AMD EPYC, Intel Xeon).", "r²SCAN force constants in VASP, 3 runs (217 atoms): 1,527 to 1,784 s each on 32 vCPUs (AMD EPYC).", "the T-matrix, and the Boltzmann equation in phono3py, 3 runs: 252 to 391 s each on 16 vCPUs (AMD EPYC, Intel Xeon).", "the scattering's phase shifts, for any resonances, 3 runs: 69 to 70 s each on 16 vCPUs (AMD EPYC).", "HSE06 relaxation in VASP (65 atoms): 640 s on 16 vCPUs (AMD EPYC).", "HSE06 force constants in VASP (65 atoms): 2,635 s on 16 vCPUs (AMD EPYC).", "PBEsol relaxation in VASP (65 atoms): 96 s on 16 vCPUs (AMD EPYC).", "PBEsol force constants in VASP (65 atoms): 320 s on 16 vCPUs (AMD EPYC)."]}